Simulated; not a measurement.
{"material": "amorphous Sc₂Zr₂O₇ on monolayer WSe₂", "family": "amorphous insulators on monolayer channels", "design": {"channel": "WSe2", "host": "Sc", "guest": "Zr", "share": 0.5, "nitrogen": 0}, "what": "one cell of amorphous Sc₂Zr₂O₇", "formula": "Sc18Zr18O63", "method": "Quenched from the melt with the learned potential PET-MAD, which also gave the vibrations, and relaxed with its cell in r²SCAN (our DFT code). The gap with vibrations is from one snapshot, so its difference from the gap at rest is noisy. A gap is at Γ. It passes over one filled level for every 20 anions, and up to as many empty ones that are spread over fewer than ten atoms. The optical permittivity is from r²SCAN in VASP.", "check_against_measurements": {"summary": "This method failed its check, against 20 barriers for holes by photoemission on MoS₂ and WS₂ of one or more layers. A change of insulator was 1.31 eV off (root mean square), where 0.5 was allowed and predicting no change gives 1.28. The values were 1.0 eV off, and the worst, one each of TiO₂ and ZnO, 2.5 eV. Three changes of channel on silica were 0.95 eV off, against 0.57. Six conduction edges by internal photoemission were from 0.4 eV too low to 1.4 eV too high. These figures are from before hydrogen was tethered to the anions in the melt. The channel's gap, which the barrier for electrons subtracts, is unchecked, as are the density, the permittivity and the bonds.", "properties": {}}, "caveats": ["By our own rule, a cell is partly crystallised if its cations' strongest Bragg peak is over half a perfect crystal's. Glassy ones have 0.15 to 0.4 of it, and some lie between.", "The hybrid's gaps of these glasses can miss those of real films by about 2 eV either way. Silica's is 9.9 eV against a measured 8.9 (Afanas'ev and Stesmans, 2000)."], "quench_ps": 14.1, "partly_crystallised": false, "density_g_cm3": 4.559, "optical_permittivity_zz": 4.384, "gap_ev": {"r2scan": 4.38, "hse06": 5.507, "dielectric_dependent_pbe0": 6.061, "dielectric_dependent_pbe0_with_vibrations": 5.806}, "cations": {"Sc": {"anions_around": 5.889, "median_bond_angstrom": 2.097}, "Zr": {"anions_around": 6.5, "median_bond_angstrom": 2.135}}, "largest_force_left_ev_angstrom": 0.033, "structure_from_learned_potential": {"lattice_angstrom": [[10.797, 0.0, 0.0], [0.0, 10.797, 0.0], [0.0, 0.0, 10.797]], "sites_fractional": [["O", 0.5186, 0.0176, 0.3043], ["Zr", 0.8907, 0.539, 0.0211], ["O", 0.0475, 0.9812, 0.2663], ["O", 0.8304, 0.9472, 0.9508], ["Zr", 0.1959, 0.6314, 0.0753], ["Zr", 0.8067, 0.0065, 0.6493], ["O", 0.7696, 0.1354, 0.3003], ["Zr", 0.5593, 0.4581, 0.6734], ["O", 0.3937, 0.7446, 0.846], ["O", 0.8174, 0.6626, 0.1483], ["Sc", 0.4692, 0.8417, 0.2001], ["O", 0.3511, 0.7407, 0.0809], ["O", 0.9739, 0.258, 0.3416], ["O", 0.1777, 0.9372, 0.7823], ["O", 0.2144, 0.2336, 0.2113], ["Sc", 0.4014, 0.3792, 0.2279], ["Sc", 0.3857, 0.1458, 0.969], ["Sc", 0.1849, 0.5178, 0.5385], ["O", 0.071, 0.5181, 0.9776], ["Sc", 0.1194, 0.135, 0.8098], ["O", 0.4967, 0.5259, 0.3414], ["O", 0.4089, 0.0185, 0.8188], ["Zr", 0.4793, 0.6224, 0.9737], ["Sc", 0.6356, 0.078, 0.1688], ["O", 0.3103, 0.5286, 0.9488], ["O", 0.482, 0.2176, 0.1211], ["O", 0.2454, 0.4865, 0.2021], ["O", 0.7433, 0.8973, 0.4792], ["O", 0.6206, 0.945, 0.6814], ["Zr", 0.2712, 0.9716, 0.6176], ["Zr", 0.5577, 0.9469, 0.4772], ["O", 0.7658, 0.6152, 0.3817], ["Sc", 0.9404, 0.627, 0.2995], ["O", 0.4219, 0.8309, 0.5789], ["O", 0.7293, 0.1964, 0.048], ["O", 0.7448, 0.435, 0.0928], ["O", 0.9461, 0.7908, 0.3997], ["O", 0.1119, 0.4662, 0.7039], ["O", 0.3088, 0.898, 0.2901], ["Zr", 0.6597, 0.5435, 0.2434], ["Zr", 0.1534, 0.8291, 0.3527], ["Sc", 0.6002, 0.3383, 0.0021], ["Sc", 0.8117, 0.7209, 0.5231], ["O", 0.6347, 0.7316, 0.8898], ["O", 0.1482, 0.875, 0.5313], ["O", 0.5238, 0.23, 0.8775], ["Zr", 0.4343, 0.6585, 0.4662], ["O", 0.7239, 0.3742, 0.33], ["Sc", 0.3469, 0.2383, 0.5215], ["Zr", 0.9923, 0.8721, 0.8629], ["O", 0.8582, 0.825, 0.7041], ["O", 0.8208, 0.4867, 0.8537], ["O", 0.0501, 0.5252, 0.4123], ["O", 0.9611, 0.4618, 0.1908], ["O", 0.5375, 0.7857, 0.3703], ["O", 0.9656, 0.2118, 0.0849], ["O", 0.2375, 0.0923, 0.4327], ["Zr", 0.7828, 0.2594, 0.4671], ["Sc", 0.2915, 0.8777, 0.9304], ["O", 0.5843, 0.6947, 0.1282], ["O", 0.6723, 0.127, 0.5445], ["O", 0.9567, 0.0402, 0.7575], ["Sc", 0.1843, 0.4182, 0.8719], ["O", 0.1312, 0.7788, 0.9588], ["O", 0.0478, 0.0326, 0.9625], ["O", 0.5103, 0.4688, 0.1038], ["O", 0.4225, 0.2547, 0.3607], ["Sc", 0.1069, 0.0983, 0.1269], ["Zr", 0.8711, 0.1379, 0.9284], ["O", 0.5677, 0.935, 0.0645], ["O", 0.3923, 0.5251, 0.595], ["O", 0.9849, 0.2768, 0.8356], ["O", 0.9154, 0.0668, 0.4993], ["O", 0.258, 0.6683, 0.4312], ["Zr", 0.1071, 0.3844, 0.2883], ["O", 0.4354, 0.069, 0.5676], ["Sc", 0.0728, 0.1761, 0.4886], ["O", 0.0938, 0.705, 0.2161], ["Zr", 0.5508, 0.1288, 0.7248], ["O", 0.477, 0.2928, 0.6475], ["O", 0.7618, 0.9189, 0.1998], ["O", 0.9398, 0.2886, 0.5741], ["O", 0.7386, 0.1367, 0.7816], ["O", 0.1967, 0.3466, 0.4633], ["Zr", 0.9203, 0.4157, 0.7032], ["Sc", 0.8389, 0.2901, 0.1942], ["Zr", 0.8726, 0.9666, 0.3395], ["Sc", 0.7797, 0.6599, 0.7807], ["O", 0.2388, 0.244, 0.9089], ["Sc", 0.5282, 0.7965, 0.7385], ["O", 0.5588, 0.4851, 0.8553], ["O", 0.8854, 0.5912, 0.6392], ["O", 0.7227, 0.3859, 0.6135], ["O", 0.8831, 0.7153, 0.93], ["O", 0.6237, 0.656, 0.639], ["Sc", 0.3427, 0.0993, 0.2773], ["O", 0.287, 0.0214, 0.0712], ["Zr", 0.7293, 0.8135, 0.0469], ["O", 0.1962, 0.1541, 0.6454]]}, "structure_after_r2scan": {"lattice_angstrom": [[10.795, 0.134, -0.17], [0.134, 10.691, 0.043], [-0.17, 0.043, 10.922]], "sites_fractional": [["O", 0.5206, 0.0182, 0.3056], ["Zr", 0.8872, 0.5363, 0.0152], ["O", 0.047, 0.9843, 0.2671], ["O", 0.8271, 0.9477, 0.9479], ["Zr", 0.1956, 0.6282, 0.0763], ["Zr", 0.8078, 0.0089, 0.6452], ["O", 0.7688, 0.1387, 0.3007], ["Zr", 0.5589, 0.4552, 0.6812], ["O", 0.3863, 0.7365, 0.8452], ["O", 0.8186, 0.6635, 0.1404], ["Sc", 0.4674, 0.8433, 0.2016], ["O", 0.3501, 0.7386, 0.0812], ["O", 0.9795, 0.2558, 0.3374], ["O", 0.1774, 0.9386, 0.7819], ["O", 0.2123, 0.2289, 0.2108], ["Sc", 0.4086, 0.3857, 0.2332], ["Sc", 0.3898, 0.1369, 0.9742], ["Sc", 0.1856, 0.5196, 0.5405], ["O", 0.0692, 0.5144, 0.9806], ["Sc", 0.1175, 0.1333, 0.8094], ["O", 0.5019, 0.531, 0.3421], ["O", 0.4194, 0.9968, 0.8132], ["Zr", 0.4774, 0.6208, 0.9749], ["Sc", 0.6341, 0.0799, 0.1705], ["O", 0.3081, 0.5249, 0.9532], ["O", 0.4809, 0.2187, 0.124], ["O", 0.2473, 0.4843, 0.2061], ["O", 0.7479, 0.8983, 0.4753], ["O", 0.628, 0.939, 0.6774], ["Zr", 0.2727, 0.9735, 0.62], ["Zr", 0.5591, 0.9461, 0.4792], ["O", 0.7736, 0.6226, 0.375], ["Sc", 0.9445, 0.6321, 0.2889], ["O", 0.42, 0.8323, 0.5787], ["O", 0.7292, 0.1939, 0.0501], ["O", 0.7445, 0.4353, 0.0892], ["O", 0.9549, 0.7925, 0.3963], ["O", 0.1101, 0.4666, 0.7039], ["O", 0.3077, 0.9025, 0.2886], ["Zr", 0.662, 0.5473, 0.2429], ["Zr", 0.1585, 0.8285, 0.3543], ["Sc", 0.596, 0.336, 0.0045], ["Sc", 0.8303, 0.7251, 0.5146], ["O", 0.63, 0.733, 0.8895], ["O", 0.1493, 0.8826, 0.5291], ["O", 0.5245, 0.2166, 0.8839], ["Zr", 0.4421, 0.6562, 0.4763], ["O", 0.7254, 0.3772, 0.3263], ["Sc", 0.3488, 0.2439, 0.5271], ["Zr", 0.9875, 0.8703, 0.8617], ["O", 0.8634, 0.8252, 0.7005], ["O", 0.8146, 0.49, 0.8468], ["O", 0.0535, 0.5309, 0.4077], ["O", 0.9619, 0.462, 0.1894], ["O", 0.5359, 0.7849, 0.3746], ["O", 0.9653, 0.2126, 0.0824], ["O", 0.2411, 0.0962, 0.4378], ["Zr", 0.779, 0.2605, 0.4671], ["Sc", 0.2861, 0.8721, 0.9303], ["O", 0.585, 0.699, 0.1276], ["O", 0.671, 0.1282, 0.5422], ["O", 0.9542, 0.0421, 0.7582], ["Sc", 0.1823, 0.4162, 0.8732], ["O", 0.1287, 0.7738, 0.9553], ["O", 0.0449, 0.0308, 0.9619], ["O", 0.5123, 0.4706, 0.1082], ["O", 0.4221, 0.2589, 0.3674], ["Sc", 0.108, 0.0945, 0.1254], ["Zr", 0.87, 0.1376, 0.9283], ["O", 0.5624, 0.9399, 0.066], ["O", 0.3894, 0.5102, 0.5889], ["O", 0.9834, 0.278, 0.835], ["O", 0.9147, 0.072, 0.4996], ["O", 0.2629, 0.6706, 0.4368], ["Zr", 0.1094, 0.3837, 0.2896], ["O", 0.4369, 0.0698, 0.5702], ["Sc", 0.0738, 0.1778, 0.4892], ["O", 0.0984, 0.709, 0.2137], ["Zr", 0.5523, 0.1225, 0.7285], ["O", 0.4794, 0.2885, 0.657], ["O", 0.7665, 0.9208, 0.1962], ["O", 0.9393, 0.296, 0.5671], ["O", 0.7382, 0.1379, 0.7784], ["O", 0.1934, 0.3462, 0.4664], ["Zr", 0.9179, 0.4154, 0.7017], ["Sc", 0.8414, 0.2897, 0.1936], ["Zr", 0.875, 0.9716, 0.3381], ["Sc", 0.7739, 0.6665, 0.7744], ["O", 0.2413, 0.2379, 0.9077], ["Sc", 0.5153, 0.8098, 0.7477], ["O", 0.5536, 0.4782, 0.8626], ["O", 0.8794, 0.5919, 0.6379], ["O", 0.7194, 0.3845, 0.6135], ["O", 0.879, 0.7147, 0.9249], ["O", 0.6016, 0.6508, 0.6443], ["Sc", 0.3423, 0.1038, 0.2868], ["O", 0.2858, 0.0143, 0.064], ["Zr", 0.7265, 0.816, 0.0441], ["O", 0.196, 0.1561, 0.6486]]}, "run_times": ["r²SCAN and HSE06 on the channel in our DFT code, 2 runs (3 to 12 atoms): 24 to 45 s each on 16 vCPUs (AMD EPYC, Intel Xeon).", "melt, quench and vibrations of the glass with PET-MAD, 6 runs (99 atoms): 992 to 1,340 s each on 4 vCPUs (Intel Xeon).", "r²SCAN relaxation of the glass in our DFT code, 6 runs (99 atoms): 78 to 622 s each on 16 vCPUs (AMD EPYC, Intel Xeon).", "levels of the glass in our DFT code, once with HSE06 and twice with dielectric-dependent PBE0, 6 runs (99 atoms): 232 to 508 s each on 16 vCPUs (AMD EPYC, Intel Xeon).", "melt and quench of the film with PET-MAD, 16 runs (133 atoms): 1,274 to 2,651 s each on 4 vCPUs (AMD EPYC, Intel Xeon).", "relaxation of the sheet on the film with PET-MAD and D3, 16 runs (169 atoms): 392 to 756 s each on 4 vCPUs (AMD EPYC, Intel Xeon).", "r²SCAN+rVV10 relaxation of the stack in our DFT code, 16 runs (169 atoms): 79 to 287 s each on 16 vCPUs (AMD EPYC, Intel Xeon)."]}